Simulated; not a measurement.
{"formula": "GeSe", "space_group": "Pnma", "property": "a dopant's or impurity's charge states, levels and formation energy", "of": {"defect": "Mn on Ge's site"}, "series": ["Guests on Ge's site in GeSe (Pnma)", "Mn on Ge's site in different crystals"], "results": {"r²SCAN+rVV10": {"method": {"name": "r²SCAN+rVV10 supercell at one k-point, searched from several starting structures in PBEsol, corrected for its size, and set against HSE06's band edges", "program": "VASP 6.6.1 for the supercells and the alignment of the band edges, and our DFT code for the host's permittivities, gap in HSE06 and competing phases, with our own scripts for the search, the relaxations and the size correction", "known_error": "As it's run here, against 45 measured levels of 3d metals on a site (19 in Si or Ge), this method was 0.21 eV off on average, or 17% of the gap (101% at worst), and mostly too high, where guessing mid-gap is 24% off. Any that it didn't find in the gap (8) count as at its edge. That missed our pass mark, since it often mistook the change from one guest to another. As it's run here, 30 levels of 3d metals were 0.19 eV from measured ones on average, or 22% of their mean depth, and mostly too high. Any that it didn't find in the gap (1) count as at its edge. The tests of the method as it's run here weren't blind: the calculation, and our rules for which values count, were refined after results on those cases had been seen, though nothing was fitted to them. With earlier builds and no larger supercell, a blind test passed our mark on 28 levels of Ti to Cu, nearly all in tetrahedral semiconductors, whose depths were 0.18 eV from measured ones on average (21% of the mean depth), though both in gaps of over 3.5 eV were 0.8 eV too high. Formation energies were checked only for 8 interstitial 3d metals in Si, and were 0.43 eV (16%) from measured ones on average, and mostly too low.", "formation_energies": "They are VASP's, and aren't shifted to our DFT code's, since no repeat in that code gave one. Only one of the host's elements is set by our DFT code's formation energy of the host. VASP's PAW files here are lighter, and on 247 binary compounds such files' formation energies differed from our DFT code's by 2% on average, but by up to 0.6 eV an ion in oxides."}, "values": {"stable_charges": null, "transition_levels": null, "formation_energy_with_fermi_level_at_valence_band_top_eV": null, "formation_energy_with_fermi_level_in_mid_gap_eV": null}}, "HSE06": {"method": {"name": "HSE06 supercell at one k-point, with the atoms relaxed from where r²SCAN+rVV10 left them after a search in PBEsol, and corrected for its size", "program": "Our DFT code, after the semilocal runs in VASP 6.6.1, with our own scripts for the search, the relaxations and the size correction", "known_error": "As it's run here, against 45 measured levels of 3d metals on a site (19 in Si or Ge), this method was 0.18 eV off on average, or 16% of the gap (101% at worst), where guessing mid-gap is 24% off. Any that it didn't find in the gap (7) count as at its edge. That missed our pass mark, since it often mistook the change from one guest to another. As it's run here, 30 levels of 3d metals were 0.18 eV from measured ones on average, or 21% of their mean depth. Any that it didn't find in the gap (5) count as at its edge. The tests of the method as it's run here weren't blind: the calculation, and our rules for which values count, were refined after results on those cases had been seen, though nothing was fitted to them."}, "values": {"stable_charges": null, "transition_levels": null}}, "DD-RSH-CAM": {"method": {"name": "DD-RSH-CAM supercell at one k-point, with the atoms relaxed from where r²SCAN+rVV10 left them after a search in PBEsol, and corrected for its size", "program": "Our DFT code, after the semilocal runs in VASP 6.6.1, with our own scripts for the search, the relaxations and the size correction", "known_error": "As it's run here, against 42 measured levels of 3d metals on a site (19 in Si or Ge), this method was 0.23 eV off on average, or 19% of the gap (89% at worst), where guessing mid-gap is 24% off. Any that it didn't find in the gap (7) count as at its edge. That missed our pass mark, since it often mistook the change from one guest to another. It gave no value for 3 more. As it's run here, 27 levels of 3d metals were 0.44 eV from measured ones on average, or 51% of their mean depth. We count that as a miss. Any that it didn't find in the gap (7) count as at its edge. It gave no value for 3 more, which may be the harder ones. The tests of the method as it's run here weren't blind: the calculation, and our rules for which values count, were refined after results on those cases had been seen, though nothing was fitted to them."}, "values": {"stable_charges": null, "transition_levels": null}}}, "explaining_quantities": {"about": "These are for the first supercell, and the charges that came out stable, except those whose energy is only an estimate. Each functional relaxes from the last one's structure, and stops once it's predicted to gain under 8 meV more (16 in r²SCAN, after its first step), so distances may be a few hundredths of an Å off its own minimum, or still the last one's. One k-point can split bonds that should be equal, by as much as 6% for a soft centre in a narrow gap, and so a splitting of that size doesn't show a real distortion. A guest's move off its site may be false too. Orbitals are Kohn–Sham ones at the supercell's one k-point, which misses the band edges, and count from that functional's own valence-band top with no correction for the cell's charge, so they aren't transition levels. The nearest atoms needn't all be bonded.", "host_band_edges_on_r²SCAN+rVV10's_structure_with_the_mean_potentials_aligned": {"r²SCAN+rVV10": {"valence_band_top_eV": 0.0, "conduction_band_bottom_eV": 1.02}, "HSE06": {"valence_band_top_eV": -0.15, "conduction_band_bottom_eV": 1.21}}, "r²SCAN+rVV10": {"moments_and_shares": "within VASP's atomic spheres", "nearest_atoms_of_the_replaced_atom_Å": {"Se": [2.54, 2.55]}, "by_charge": {"0": {"is_settled": false, "nearest_atoms_Å": {"Se": [2.58, 2.66, 2.86], "Ge": [3.15, 3.18]}, "guest_off_its_site_Å": 0.61, "the_cell's_moment_μB": 5, "moment_on_the_guest_μB": 4.38, "highest_filled_orbital": {"eV": -0.05, "percent_on_the_guest": 8}, "lowest_empty_orbital": {"eV": 1.26, "percent_on_the_guest": 11}}, "-2": {"is_settled": false, "nearest_atoms_Å": {"Se": [2.76, 2.88], "Ge": [2.67, 2.71]}, "guest_off_its_site_Å": 0.74, "largest_move_of_a_host_atom_Å": 0.59, "the_cell's_moment_μB": 5, "moment_on_the_guest_μB": 4.25, "highest_filled_orbital": {"eV": 0.44, "percent_on_the_guest": 9}, "lowest_empty_orbital": {"eV": 1.22, "percent_on_the_guest": 24}}}}, "HSE06": {"moments_and_shares": "Hirshfeld's and Voronoi's, in our DFT code", "nearest_atoms_of_the_replaced_atom_Å": {"Se": [2.53, 2.55]}, "by_charge": {"0": {"is_settled": false, "nearest_atoms_Å": {"Se": [2.66, 2.89], "Ge": [3.17]}, "guest_off_its_site_Å": 0.59, "largest_move_of_a_host_atom_Å": 0.44, "the_cell's_moment_μB": 5, "moment_on_the_guest_μB": 4.59, "highest_filled_orbital": {"eV": -0.09, "percent_on_the_guest": 2}, "lowest_empty_orbital": {"eV": 1.65, "percent_on_the_guest": 12}}, "-2": {"is_settled": false, "nearest_atoms_Å": {"Se": [2.74, 2.91], "Ge": [2.75, 2.76]}, "guest_off_its_site_Å": 0.7, "largest_move_of_a_host_atom_Å": 0.57, "the_cell's_moment_μB": 5, "moment_on_the_guest_μB": 4.5, "highest_filled_orbital": {"eV": 0.5, "percent_on_the_guest": 7}, "lowest_empty_orbital": {"eV": 1.66, "percent_on_the_guest": 7}}}}, "DD-RSH-CAM": {"moments_and_shares": "Hirshfeld's and Voronoi's, in our DFT code", "nearest_atoms_of_the_replaced_atom_Å": {"Se": [2.54, 2.55]}, "by_charge": {"0": {"is_settled": false, "nearest_atoms_Å": {"Se": [2.62, 2.71, 2.92], "Ge": [3.15, 3.2]}, "guest_off_its_site_Å": 0.57, "largest_move_of_a_host_atom_Å": 0.39, "the_cell's_moment_μB": 5, "moment_on_the_guest_μB": 4.73, "highest_filled_orbital": {"eV": -0.09, "percent_on_the_guest": 1}, "lowest_empty_orbital": {"eV": 1.58, "percent_on_the_guest": 12}}, "-2": {"is_settled": false, "nearest_atoms_Å": {"Se": [2.75, 2.95], "Ge": [2.8, 2.82]}, "guest_off_its_site_Å": 0.65, "largest_move_of_a_host_atom_Å": 0.51, "the_cell's_moment_μB": 5, "moment_on_the_guest_μB": 4.68, "highest_filled_orbital": {"eV": 0.52, "percent_on_the_guest": 8}, "lowest_empty_orbital": {"eV": 1.66, "percent_on_the_guest": 3}}}}}, "structure": {"host": {"relaxed_in": "r²SCAN+rVV10", "relaxed_by": "our DFT code", "cell": {"a": 10.967, "b": 3.797, "c": 4.549}, "sites": [["Ge", "4c", 0.1245, 0.25, 0.1161], ["Se", "4c", 0.3517, 0.25, 0.9891]], "starting_structure": "a measured one from the Crystallography Open Database"}, "defect_in_r²SCAN+rVV10": {"supercell_vectors_Å": [[0.0, -3.797, -9.098], [0.0, -11.391, 0.0], [-10.967, 0.0, -4.549]], "the_16_nearest_atoms_from_the_guest_by_charge_Å": {"0, not settled": [["Se", 0.72, 2.02, 1.42], ["Se", 0.73, -2.02, 1.42], ["Se", 2.49, 0.0, -0.93], ["Se", -2.43, -0.06, 1.5], ["Ge", -2.15, 1.79, -1.46], ["Ge", -2.07, -1.9, -1.49], ["Ge", 0.46, 3.81, -0.31], ["Ge", 0.43, -3.82, -0.3], ["Se", 0.79, 1.91, -3.28], ["Se", 0.79, -1.92, -3.33], ["Se", -2.55, -0.06, -3.18], ["Ge", 0.52, -0.03, 4.11], ["Ge", 3.24, -1.88, 1.85], ["Ge", 3.21, 1.93, 1.88], ["Ge", -2.09, -2.0, 3.16], ["Ge", -2.18, 1.87, 3.19]], "-2, not settled": [["Se", 0.83, 1.99, 1.38], ["Se", 0.84, -1.99, 1.38], ["Ge", -1.67, 1.46, -1.49], ["Ge", -1.66, -1.56, -1.47], ["Se", 2.58, 0.01, -0.98], ["Se", -2.36, -0.12, 1.65], ["Ge", 0.43, -3.8, -0.33], ["Ge", 0.44, 3.81, -0.33], ["Se", 0.93, 1.91, -3.39], ["Se", 0.92, -1.89, -3.42], ["Ge", 0.65, 0.01, 4.01], ["Se", -2.29, -0.06, -3.36], ["Ge", 3.35, -1.87, 1.75], ["Ge", 3.34, 1.93, 1.76], ["Ge", -2.12, 1.83, 3.2], ["Ge", 3.32, -1.79, -2.58]]}}}, "notes": {"on all the methods": ["Charges from +5 to −3 were calculated, in a supercell of 48 atoms whose images lie 9.9 Å apart. There, at one mean-value k-point, away from Γ, VASP relaxed 55 defect structures with PBEsol, and then, with r²SCAN+rVV10, the best at each charge that the defect held. A relaxation stops, often at its first step in the second functional, once it is predicted to gain under 4 meV more in the first or 8 meV in the second (16 after its first step), and that gain is counted. One that runs out of steps may have up to 50 meV left. The size correction (after Kumagai and Oba) uses a static permittivity of 17 to 22 by axis.", "Only the nearest neighbours are listed, so longer bonds may be left out.", "Every value leaves out spin–orbit coupling, which in r²SCAN+rVV10 narrows the host's gap by 0.02 eV (2%).", "The host was relaxed with its symmetry kept. On a coarser k-mesh that both codes took, VASP's gap with the supercell's PAW files differs from our DFT code's in HSE06 by −0.004 eV (−0.3%), and in DD-RSH-CAM by +0.037 eV (+2.8%).", "DD-RSH-CAM's share of exact exchange comes from the electronic permittivity in r²SCAN, and wasn't made self-consistent. Fitted to the screening in the random-phase approximation on r²SCAN's bands, its inverse range is 1.23 Å⁻¹.", "The search can miss a lower structure. In the quickest 59 settled defects of a random sample, twelve further random starting structures at each charge that they held lowered the least energy at some Fermi level by over 0.1 eV in 8, in r²SCAN's first supercell, and by up to 1.3 eV (26% of that gap). This record's search had no such random structures.", "These energies are the first supercell's alone, at one k-point. ", "To scale any error here, 0.1 eV is 7.4% of this crystal's gap in HSE06. The tests and other runs of ours that the methods' notes cite mostly used earlier builds of the programs."], "on r²SCAN+rVV10": ["The band edges are HSE06's, by our DFT code, 1.4 eV apart, with the top placed by VASP. Aligned by the mean electrostatic potential, HSE06's valence-band top lies 0.15 eV below r²SCAN+rVV10's, and its conduction-band bottom 0.19 eV above r²SCAN+rVV10's, whose gap is 1.02 eV with the supercell's settings. Unless it is said below, a deep level stays put while those edges move, so its depth changes by that edge's shift.", "The defect's levels aren't settled, since at a charge of +5, +4, +3 and −3 a rearrangement reached the far half of the cell. Started from the same rearrangement, the perfect supercell gains nothing that matters in PBEsol, so the rearrangement is the defect's own, and reaches too far for this cell.", "The study goes on without counting those runs of the defect, so none of the numbers below is settled. That leaves no calculated state at a charge of +5 and +4, though one there may be stable. It may lie far lower, so any formation energy below may be far too high, and any charge beyond those that were calculated is a guess. As the Fermi level rises through the gap, the defect's charge goes from 0 to −2. (0/−2) lies 1.16 eV above the valence-band top and 0.19 eV below the conduction-band bottom. It takes more than one electron at once (negative U), and there the charge −1 lies 0.11 eV higher.", "Formation energy, not settled: 0.73 eV with the Fermi level in mid-gap (0.73 eV at the valence-band top and 0.35 eV at the conduction-band bottom), under the conditions of growth that favour the defect most, with chemical potentials, counted from the elements at 0 K, of −1.54 eV for Mn and 0.00 eV for Ge, in equilibrium with elemental Ge, solid GeSe₂ from the Materials Project and solid Mn₂GeSe₄ from the Materials Project. These energies put the crystal 12 meV per atom above its competing phases of other formulas, which is within the functional's error, so it is taken as level with them, which narrows the chemical potentials' range or fixes them.", "At a charge of −2 the defect can capture a hole from the valence-band top, which frees 1.05 eV. Its luminescence isn't settled, since its levels aren't, so these numbers are only for information. The atoms then move, by 6.6 amu^½ Å in mass-weighted distance, and give 0.29 eV to phonons, so the emission peaks at 0.76 eV. By the forces that set off that motion, the phonons' mean energy is 14 meV, and so the Huang–Rhys factor is 21. That makes the band 0.15 eV wide at half its height in the cold, and 0.29 eV at 300 K. The two states' parabolas cross 0.48 eV up, which is the classical barrier to capture without light. Any error in HSE06's gap passes into these energies. This capture is at the level (−1/−2), 1.05 eV above the valence-band top and 0.31 eV below the conduction-band bottom. That isn't among the levels above, since the state at a charge of −1 misses being stable by 0.11 eV where it comes nearest.", "At a charge of +5, +4, +3, +1, −2 and −3 at least one starting structure didn't settle, or moved atoms too far out for this cell, and is left out. Where Mn has a partly filled d or f shell, its levels are less sure, since r²SCAN misplaces such a shell. At a charge of +1 the defect misses being stable only because an empty level with a wide orbital is taken to move with the valence-band top. If that level is really the defect's own, the defect may turn positive in the gap after all. That near the conduction-band bottom, and at so high a charge, (0/−2) may not lie in the gap at all, given the error of the correction for the cell's size.", "These further numbers aren't settled. States at a charge of +5 and −3 aren't counted, since a rearrangement reached the far half of the cell. If they are counted, then by r²SCAN+rVV10's own states, at +5, +3, +2, +1, 0, −1, −2 and −3, the uncounted state at a charge of +5 misses being stable by 4.44 eV, and the uncounted state at a charge of −3 misses being stable by 1.57 eV. A carrier in a wide orbital is counted from its band edge there, and moves with it from r²SCAN to HSE06. The energy of so spread a hole depends on the cell. At its one k-point, the perfect crystal's highest filled level lies 0.17 eV below the valence-band top.", "The chemical potentials rest on energies at 0 K in r²SCAN+rVV10, by our DFT code, of the elements, the host and any competing phases, each relaxed within its symmetry and searched for lower magnetic states in small cells. Those phases were picked from lists of known and predicted crystals by earlier calculations and learned potentials' estimates, so one may have been missed. Unmeasured cells that seem to be only the host with a little of the guest weren't counted."], "on HSE06": ["The defect's levels aren't settled, since at a charge of +5, +4, +3 and −3 a rearrangement reached the far half of the cell. Started from the same rearrangement, the perfect supercell gains nothing that matters in PBEsol, so the rearrangement is the defect's own, and reaches too far for this cell. The study goes on without counting those runs of the defect, so none of the numbers below is settled. That leaves no calculated state at a charge of +5 and +4, though one there may be stable. It may lie far lower, so any formation energy below may be far too high, and any charge beyond those that were calculated is a guess.", "Our DFT code then relaxed the perfect cell and nine of the defect's structures in HSE06, on the same lattice but without dispersion forces. The perfect cell's atoms moved by up to 0.02 Å, which gained 0.01 eV, and the defect's structures were given the same moves beforehand. The valence-band top and the gap of 1.37 eV are HSE06's by our DFT code for the crystal's own cell, whose atoms were relaxed likewise, but on a k-mesh and with its symmetry kept. That widened the gap by 0.01 eV.", "At each structure's end our DFT code searched for a lower electronic state, with the net spin free. The atoms were held in that search, so it can miss a state that is lower only once they have moved. For the states that count it found none more than 0.03 eV lower.", "As the Fermi level rises through the gap, the defect's charge goes from 0 to −2. (0/−2) lies 1.27 eV above the valence-band top and 0.09 eV below the conduction-band bottom. It takes more than one electron at once (negative U), and there the charge −1 lies 0.17 eV higher.", "Counting from the valence-band top, the study from r²SCAN+rVV10's energies, in HSE06's gap of 1.36 eV on r²SCAN's structure, has (0/−2) at 1.16 eV.", "In HSE06 some of the charge is in a band at a charge of +3, so that state is left out.", "The defect's own relaxation in HSE06 gained 0.02 eV at +1, 0.02 eV at 0, 0.03 eV at −1, 0.03 eV at −2 and 0.07 eV at −3.", "At a charge of −2 the defect can capture a hole from the valence-band top, which frees 1.10 eV. Its luminescence isn't settled, since its levels aren't, so these numbers are only for information. The atoms then move, by 6.4 amu^½ Å in mass-weighted distance, and give 0.29 eV to phonons, so the emission peaks at 0.81 eV. By the forces that set off that motion, the phonons' mean energy is 14 meV, and so the Huang–Rhys factor is 21. That makes the band 0.15 eV wide at half its height in the cold, and 0.29 eV at 300 K. The two states' parabolas cross 0.56 eV up, which is the classical barrier to capture without light. Any error in HSE06's gap passes into these energies. This capture is at the level (−1/−2), 1.10 eV above the valence-band top and 0.26 eV below the conduction-band bottom. That isn't among the levels above, since the state at a charge of −1 misses being stable by 0.17 eV where it comes nearest. In that state, with four unpaired electrons and 85% of the atoms' spin on one Mn, it has 4 Se at 2.59 to 2.85 Å and 2 Ge at 2.86 to 3.00 Å, where Ge had 3 Se at 2.55 Å, and lies 0.7 Å off the site.", "At a charge of +5, +4, +3, +1, −2 and −3 at least one starting structure didn't settle, or moved atoms too far out for this cell, and is left out. Where Mn has a partly filled d or f shell, its levels are less sure, since its starting structures and spins come from semilocal functionals, and a hybrid too can misplace such a shell. That near the conduction-band bottom, and at so high a charge, (0/−2) may not lie in the gap at all, given the error of the correction for the cell's size.", "These further numbers aren't settled. States at a charge of +5 and −3 aren't counted, since a rearrangement reached the far half of the cell before the hybrid's own relaxation. If they are counted, then by HSE06's own states, at +5, +3, +1, 0, −1, −2 and −3, the uncounted state at a charge of +5 misses being stable by 4.89 eV, and the uncounted state at a charge of −3 misses being stable by 0.47 eV. The energy of so spread an electron depends on the cell. At its one k-point, the perfect crystal's lowest empty level lies 0.37 eV above the conduction-band bottom, and the electron gains up to 0.12 eV by exchange with itself. The energy of so spread a hole depends on the cell. At its one k-point, the perfect crystal's highest filled level lies 0.16 eV below the valence-band top, and the hole gains up to 0.12 eV by exchange with itself."], "on DD-RSH-CAM": ["The defect's levels aren't settled, since at a charge of +5, +4, +3 and −3 a rearrangement reached the far half of the cell. Started from the same rearrangement, the perfect supercell gains nothing that matters in PBEsol, so the rearrangement is the defect's own, and reaches too far for this cell. The study goes on without counting those runs of the defect, so none of the numbers below is settled. That leaves no calculated state at a charge of +5 and +4, though one there may be stable. It may lie far lower, so any formation energy below may be far too high, and any charge beyond those that were calculated is a guess.", "Our DFT code then relaxed the perfect cell and nine of the defect's structures in DD-RSH-CAM, on the same lattice but without dispersion forces. The perfect cell's atoms moved by up to 0.02 Å, which gained 0.01 eV, and the defect's structures were given the same moves beforehand. The valence-band top and the gap of 1.31 eV are DD-RSH-CAM's by our DFT code for the crystal's own cell, whose atoms were relaxed likewise, but on a k-mesh and with its symmetry kept. That hardly changed the gap. DD-RSH-CAM's share of exact exchange falls from 100% at short range to 8% at long range, which is the inverse of the crystal's electronic permittivity, and is half way between at 0.4 Å.", "At each structure's end our DFT code searched for a lower electronic state, with the net spin free. The atoms were held in that search, so it can miss a state that is lower only once they have moved. For the states that count it found none more than 0.03 eV lower.", "As the Fermi level rises through the gap, the defect's charge goes from 0 to −2. (0/−2) lies 1.28 eV above the valence-band top and 0.02 eV below the conduction-band bottom. It takes more than one electron at once (negative U), and there the charge −1 lies 0.16 eV higher.", "Counting from the valence-band top, the study from r²SCAN+rVV10's energies, in HSE06's gap of 1.4 eV, has (0/−2) at 1.16 eV. That puts (0/−2) 0.19 eV below HSE06's conduction-band bottom.", "In DD-RSH-CAM some of the charge is in a band at a charge of +3 and +1, so those are left out.", "The defect's own relaxation in DD-RSH-CAM gained 0.04 eV at 0, 0.07 eV at −1, 0.09 eV at −2 and 0.21 eV at −3.", "At a charge of −2 the defect can capture a hole from the valence-band top, which frees 1.12 eV. Its luminescence isn't settled, since its levels aren't, so these numbers are only for information. The atoms then move, by 6.2 amu^½ Å in mass-weighted distance, and give 0.29 eV to phonons, so the emission peaks at 0.83 eV. By the forces that set off that motion, the phonons' mean energy is 14 meV, and so the Huang–Rhys factor is 21. That makes the band 0.15 eV wide at half its height in the cold, and 0.29 eV at 300 K. The two states' parabolas cross 0.60 eV up, which is the classical barrier to capture without light. Any error in DD-RSH-CAM's gap passes into these energies. This capture is at the level (−1/−2), 1.12 eV above the valence-band top and 0.19 eV below the conduction-band bottom. That isn't among the levels above, since the state at a charge of −1 misses being stable by 0.16 eV where it comes nearest.", "At a charge of +5, +4, +3, +1, −2 and −3 at least one starting structure didn't settle, or moved atoms too far out for this cell, and is left out. Where Mn has a partly filled d or f shell, its levels are less sure, since its starting structures and spins come from semilocal functionals, and a hybrid too can misplace such a shell. That near the conduction-band bottom, and at so high a charge, (0/−2) may not lie in the gap at all, given the error of the correction for the cell's size.", "These further numbers aren't settled. A state at a charge of +1 isn't counted, since some of the charge is in a band. States at a charge of +5 and −3 aren't counted, since a rearrangement reached the far half of the cell before the hybrid's own relaxation. If they are counted, then by DD-RSH-CAM's own states, at +5, +3, +1, 0, −1, −2 and −3, (+1/0) lies 0.03 eV above the valence-band top, the uncounted state at a charge of +5 misses being stable by 6.19 eV and the uncounted state at a charge of −3 misses being stable by 4.92 eV. The energy of so spread a hole depends on the cell. At its one k-point, the perfect crystal's highest filled level lies 0.15 eV below the valence-band top, and the hole gains up to 0.14 eV by exchange with itself."]}, "run_times": ["HSE06 single point, with a search for lower states, in our DFT code, 2 runs (48 atoms): 178 to 326 s each on 8 vCPUs (AMD EPYC).", "HSE06 relaxation, with a search for lower states, in our DFT code, 10 runs (48 atoms): 288 to 3,711 s each on 8 vCPUs (AMD EPYC, Intel Xeon).", "HSE06 band edges of the host in our DFT code, 2 runs (8 atoms): 19 to 24 s each on 16 vCPUs (Intel Xeon).", "HSE06 relaxation of the host's own cell in our DFT code (8 atoms): 38 s on 8 vCPUs (Intel Xeon).", "DD-RSH-CAM single point, with a search for lower states, in our DFT code, 2 runs (48 atoms): 231 to 448 s each on 8 vCPUs (AMD EPYC).", "DD-RSH-CAM relaxation, with a search for lower states, in our DFT code, 11 runs (48 atoms): 380 to 2,647 s each on 8 vCPUs (AMD EPYC, Intel Xeon).", "DD-RSH-CAM band edges of the host in our DFT code, 2 runs (8 atoms): 24 to 37 s each on 16 vCPUs (Intel Xeon).", "DD-RSH-CAM relaxation of the host's own cell in our DFT code (8 atoms): 96 s on 8 vCPUs (Intel Xeon)."]}